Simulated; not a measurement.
{"formula": "K4B10O15(OH)4", "space_group": "C2/c", "property": "point defect", "of": {"defect": "interstitial O"}, "method": {"name": "r²SCAN supercell at one k-point, searched from several starting structures in PBEsol, corrected for its size, and set against HSE06's band edges", "program": "VASP 6.6.1, with our DFT code for the band edges and the permittivity, and pydefect 0.10.1 for the correction"}, "notes": ["Charges from +2 to −2 were calculated, in a supercell of 148 atoms whose images lie 9.6 Å apart. There, at one mean-value k-point, away from Γ, VASP relaxed 17 defect structures with PBEsol, and then, with r²SCAN, the best at each charge that the defect held. A relaxation stops, often at its first step in the second functional, once it is predicted to gain under 4 meV more in the first or 8 meV in the second, and that gain is counted. One that runs out of steps may have up to 50 meV left. The size correction (after Kumagai and Oba) uses a static permittivity of 4.8 to 5.6 by axis.", "The remaining notes are on the crystal's structure and ground state.", "The gap in r²SCAN is typically 20 to 30% too narrow, by our tests."], "caution": "Some of these results are doubtful; see the notes after them.", "structure": {"cell": {"a": 18.021, "b": 6.852, "c": 13.239, "beta": 95.19}, "sites": [["K", "8f", 0.0611, 0.1333, 0.4326], ["K", "8f", 0.2162, 0.3907, 0.347], ["H", "8f", 0.0625, 0.3428, 0.2239], ["H", "8f", 0.1684, 0.0912, 0.8451], ["B", "8f", 0.036, 0.34, 0.83], ["B", "8f", 0.0828, 0.1569, 0.6879], ["B", "8f", 0.109, 0.3909, 0.9977], ["B", "8f", 0.1303, 0.1645, 0.1453], ["B", "8f", 0.2259, 0.4038, 0.0993], ["O", "4e", 0, 0.5392, 0.25], ["O", "8f", 0.019, 0.2063, 0.6299], ["O", "8f", 0.0731, 0.4598, 0.9104], ["O", "8f", 0.0887, 0.2327, 0.0495], ["O", "8f", 0.0939, 0.2267, 0.233], ["O", "8f", 0.0957, 0.2191, 0.7866], ["O", "8f", 0.136, 0.0474, 0.6455], ["O", "8f", 0.1739, 0.4949, 0.0317], ["O", "8f", 0.2049, 0.0123, 0.8883], ["O", "8f", 0.2089, 0.2414, 0.1503]], "relaxed_in": "r²SCAN", "starting_structure": "a measured one from the Crystallography Open Database"}, "values": {"host_band_gap_eV": 7.01, "stable_charges": [0, -1, -2], "transition_levels": [{"charges": "0/-1", "above_valence_band_eV": 2.42, "below_conduction_band_eV": 4.59}, {"charges": "-1/-2", "above_valence_band_eV": 3.45, "below_conduction_band_eV": 3.56}], "formation_energy_with_fermi_level_at_valence_band_top_eV": {"+1": 2.65, "0": 2.63, "-1": 5.05, "-2": 8.5}, "formation_energy_with_fermi_level_in_mid_gap_eV": 1.49, "growth_for_these_energies": {"favours_the_defect": "most", "chemical_potentials_from_elements_at_0_K_eV": {"O": -1.1}, "in_equilibrium_with": ["O₂ gas at 1000 K and 1 bar"]}, "opposite_growth": {"chemical_potentials_from_elements_at_0_K_eV": {"O": -2.0}, "in_equilibrium_with": ["H₂ gas at 1000 K and 1 bar", "solid K₂B₄O₇ from the Materials Project", "solid K₅B₁₉O₃₁ from the Materials Project"], "adds_to_formation_energy_eV": 0.9}, "unpaired_electrons": {"0": 0, "-1": 1, "-2": 0}, "capture_of_a_carrier": {"charge_before": -1, "captures": "electron", "zero_phonon_line_eV": 3.56, "relaxation_energy_eV": 1.34, "mean_phonon_energy_meV": 109, "huang_rhys_factor": 12.3, "classical_barrier_to_nonradiative_capture_eV": 0.93, "emission_peak_if_radiative_eV": 2.23, "emission_width_at_300_K_eV": 0.91}}, "ground_state": {"method": "r²SCAN", "program": "our DFT code", "energy_above_hull_meV_per_atom": 0, "magnetic_order": "none"}, "notes_on_the_results": {"notes": ["Aligned by the mean electrostatic potential, HSE06's valence-band top lies 0.85 eV below r²SCAN's, and its conduction-band bottom 0.30 eV above r²SCAN's, whose gap is 5.85 eV with the supercell's settings. Unless it is said below, a deep level stays put while those edges move, so its depth changes by that edge's shift.", "No positive state was found to be stable in the gap (though the crossing (+1/0) lies only 0.01 eV inside the valence band).", "At a charge of −2, it has 2 B at 1.43 Å. At a charge of −1, with one unpaired electron and 68% of the atoms' spin on two O, it has 2 B at 1.49 to 1.52 Å. At a charge of 0, it has 1 B at 1.47 Å and 1 O at 1.52 Å.", "From its element at 0 K, whatever else that would form, it costs 1.10 eV less.", "At a charge of −1 the defect can capture an electron from the conduction-band bottom, which frees 3.56 eV. The atoms then move, by 2.6 amu^½ Å in mass-weighted distance, and give 1.34 eV to phonons, so the emission peaks at 2.23 eV. Of that relaxation, 0.35 eV is the correction for the cell's size, mostly for the ions' polarisation beyond it. The motion and its forces are only those within the cell. By the forces that set off that motion, the phonons' mean energy is 109 meV, and so the Huang–Rhys factor is 12. That makes the band 0.90 eV wide at half its height in the cold, and 0.91 eV at 300 K. The two states' parabolas cross 0.93 eV up, which is the classical barrier to capture without light. Any error in HSE06's gap passes into these energies. Stiff modes rule the phonons' mean energy, so the Huang–Rhys factor is a lower bound. The electron is taken from its band's edge, though by this method it first traps itself in this crystal, by perhaps 1.06 eV, which would lower the zero-phonon line by as much. In our tests in GaN, this method's emission peaks were 0.15 to 0.9 eV too low.", "With the Fermi level at the valence-band top, the formation energy is 4.40 eV at a charge of +2. By these runs that charge is never stable, and in a larger cell the defect may not keep it.", "H₂ and O₂ are taken as no richer than at 1000 K and 1 bar, and all else is at 0 K. With the Fermi level less than 2.76 eV below the conduction-band bottom its energy is below zero, so it would form until it had pushed the Fermi level back.", "Each charge's spin was chosen at a k-point that splits degenerate levels, and in PBEsol unless another came close there, so a higher one may be the true one. Only its likeliest places were calculated, so a lower one may have been missed. Only the nearest neighbours are listed, so longer bonds may be left out. HSE06 often makes so wide a gap too narrow, by a few tenths of an eV or, in the widest, by over 2 eV, so levels may lie further from one edge or both than is given, and one just inside the true gap may be missed. The edges' error also passes into the formation energies of charged states, and of those with a shallow or localised carrier."], "on_the_method": {"known_error": "This sort of defect wasn't checked systematically, but donors' levels deeper than 0.1 eV were 0.4 eV from measured ones on average, and anion vacancies' 0.6 eV; formation energies were 0.5 eV off for Schottky and Frenkel pairs, nearly all in halides, and a like calculation of neutral oxygen vacancies was 0.8 eV off."}}, "run_times": {"this_property": ["Our DFT code, r²SCAN single point (74 atoms, 15 k-points): 25 s on 16 vCPUs (Intel Xeon).", "Our DFT code, HSE06 single point with band energies (74 atoms, 9 k-points, bands at 1 k-point): 3.9 min on 32 vCPUs (Intel Xeon).", "Our DFT code, r²SCAN single point with band energies (74 atoms, 30 k-points, bands at 4 k-points): 21 s on 16 vCPUs (Intel Xeon).", "Our DFT code, r²SCAN DFPT Γ-point phonons, permittivity and Born charges with their ground state (74 atoms, 15 k-points, further k-points of its own for the field's response): 6.8 min on 16 vCPUs (Intel Xeon).", "pydefect, finite-size charge corrections, 18 runs: 1 to 4 s each on 4 vCPUs, summing to 46 s.", "Its runs, timed or not, include those on the perfect crystal, and any on an element, but not those behind its hull of competing phases."]}}